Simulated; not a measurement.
{"formula": "Mg2InN", "space_group": "P6_3/mmc", "property": "surface energy and work function", "of": {"face": "(0 0 0 1)", "terminations": ["In, with Mg at 2.78 Å beneath it as cut", "Mg, with N at 1.03 Å beneath it as cut"]}, "method": {"name": "r²SCAN on a slab", "program": "dft", "known_error": "In our r²SCAN tests, work functions were 0.2 eV too low on average and up to 0.7 (37 faces of 16 crystals), and five elements' mean surface energies within 21% of measurement; compounds' are untested."}, "notes": ["The surface stress is rough: in our test on one face of a metal, it went from 0.8 to 1.9 N/m with the mesh and the thickness.", "The cut breaks 33.6 Mg–In (3.34 Å) bonds per nm², for the two new faces together.", "The slab's two sides differ, so its energy and stress are their means, and any pair of numbers is in the order of the terminations.", "The slab is bare and stoichiometric. A learned potential (PET-OMat) chose its cut and starting positions, from which r²SCAN relaxed it, with its middle held. A reconstruction may have been missed, and no other thickness was tried."], "caution": "Some of these results are doubtful; see the notes after them.", "values": {"mean_surface_energy_J_per_m2": 0.7, "work_function_eV": [4.26, 3.55], "mean_tensile_surface_stress_averaged_over_directions_N_per_m": 0.4, "outer_atoms_move_out_from_slab_middle_A": [{"In": 0.01}, {"Mg": -0.11}]}, "structure": {"cell": {"a": 3.211, "c": 15.21}, "sites": [["Mg", "4f", "1/3", "2/3", 0.5674], ["In", "2c", "1/3", "2/3", 0.25], ["N", "2a", 0, 0, 0]], "relaxed_in": "r²SCAN", "starting_structure": "a calculated one, made by putting other elements into a structure from the Materials Project or the Crystallography Open Database and relaxing it with the learned potential PET-OMat", "slab": {"atoms": 8, "thickness_A": 15.2, "surface_cell": {"a": 3.21, "b": 3.21, "gamma": 120.0}}}, "ground_state": {"method": "r²SCAN", "program": "dft", "energy_above_hull_meV_per_atom": 52, "magnetic_order": "none"}, "notes_on_the_results": {"notes": ["The final run, on a finer mesh than the relaxation's, leaves forces of up to 0.10 eV/Å, so the moves are rough."]}, "run_times": {"this_property": ["The learned potential PET-OMat, first guess at the structure, which DFT may not use (8 atoms): 11 s on 4 vCPUs (Intel Xeon).", "The learned potential PET-OMat, screening and relaxations of candidate slabs, 3 runs (at most 112 atoms): from 53 s (1 face) to 5.7 min (13 faces) on 16 vCPUs (AMD EPYC), summing to 8.7 min.", "r²SCAN relaxation in a fixed cell (8 atoms, 144 k-points, cell with vacuum, 4 steps): 11 s on 4 vCPUs (AMD EPYC 9R45).", "r²SCAN relaxation in a fixed cell, 3 runs (cell with vacuum): from 21 s (32 atoms, 36 k-points, 5 steps) to 71 s (64 atoms, 18 k-points, 6 steps) on 16 vCPUs (AMD EPYC), summing to 2.3 min.", "r²SCAN single point, 4 runs (8 atoms): from 8 s (289 k-points, cell with vacuum) to 82 s (1,632 k-points) on 4 vCPUs (Intel Xeon), summing to 2.9 min.", "r²SCAN single point, 4 runs: from 26 s (32 atoms, 68 k-points, cell with vacuum) to 2.6 min (64 atoms, 36 k-points, cell with vacuum) on 16 vCPUs, summing to 5.5 min.", "Together these used 4.6 vCPU-hours.", "These runs were for 4 cuts of its faces together."]}}